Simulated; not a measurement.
{"formula": "NaTl2IrCl6", "space_group": "Fm-3m", "property": "orbital make-up of the electronic states", "method": {"name": "r²SCAN+rVV10, with Löwdin's projections of the states", "program": "our DFT code", "known_error": "In our tests on 61 crystals, our DFT code and VASP agreed within 0.05 eV on a centre and 1 point on a share nine times in ten, but another choice of orbitals often changes a share by 10 to 60% of itself, and typically moves a centre by 0.1 eV, or by 0.3 for an early metal's d and 0.7 for a metal's p."}, "notes": ["Our DFT code projects the states on free atoms' orbitals, made orthogonal by Löwdin's method, and our own script averages over energy, so counts and shares are approximate.", "A shell's centre is the mean energy of the middle 80% of its filled states, over all its element's atoms, and its marks are the means around their 10% and 90% points. Its count includes its share of the bonds, so a formally empty shell has one too.", "Energies are from the valence-band top, and states are counted down to −12 eV, or −17 for Tl 6s, Tl 6p and Cl 3p. A shell may have gaps between its marks, so its centre is a mean and needn't be a level. Weight in a distant band can pull a mark far out, and the centre too.", "The shares of the highest filled and the lowest empty state are means over any states that are degenerate with them. Those within 0.3 eV can differ, since a flatter band nearby can outweigh that state.", "The rest of the states lies in shells that aren't named, such as most elements' outer s, or in no orbital, as between the atoms. Most metals' empty p shells aren't projected on, so their neighbours' counts and shares take in part of that weight.", "These states are calculated without spin–orbit coupling, which would split Ir 5d and Tl 6p.", "The remaining notes are on the crystal's structure and ground state.", "In our tests on compounds of Rh, Ir, Pd, Pt or Au with oxygen or a halogen, the gap in r²SCAN+rVV10 was typically 30 to 50% narrower than HSE06's, which may itself be too wide.", "With spin–orbit coupling a gap in r²SCAN+rVV10 is usually too narrow, so it needn't be nearer the real one than the gap without."], "values": {"filled_shells": {"Tl 6s": {"electrons_per_atom": 2.0, "centre_eV": -3.89, "lower_mark_eV": -5.3, "upper_mark_eV": -1.8}, "Tl 6p": {"electrons_per_atom": 0.7, "centre_eV": null, "lower_mark_eV": null, "upper_mark_eV": -0.7}, "Ir 5d": {"electrons_per_atom": 7.4, "centre_eV": -2.27, "lower_mark_eV": -5.2, "upper_mark_eV": -0.1}, "Cl 3p": {"electrons_per_atom": 5.4, "centre_eV": -3.04, "lower_mark_eV": -5.2, "upper_mark_eV": -1.3}}, "shares_within_0.3_eV_of_the_valence_band_top_percent": {"Ir 5d": 60, "Cl 3p": 35, "Tl 6p": 2, "Tl 6s": 2, "the rest": 1}, "shares_within_0.3_eV_of_the_conduction_band_bottom_percent": {"Ir 5d": 52, "Cl 3p": 27, "Tl 6p": 1, "the rest": 20}, "shares_of_the_highest_filled_state_percent": {"Ir 5d": 60, "Cl 3p": 37, "Tl 6s": 1, "Tl 6p": 1, "the rest": 1}, "shares_of_the_lowest_empty_state_percent": {"Ir 5d": 53, "Cl 3p": 22, "Tl 6p": 1, "the rest": 24}}, "structure": {"cell": {"a": 9.962}, "sites": [["Na", "4a", 0, 0, 0], ["Tl", "8c", 0.25, 0.25, 0.25], ["Ir", "4b", 0.5, 0.5, 0.5], ["Cl", "24e", 0.2653, 0, 0]], "relaxed_in": "r²SCAN+rVV10", "starting_structure": "a calculated one from the Alexandria database"}, "ground_state": {"method": "r²SCAN+rVV10", "program": "our DFT code", "energy_above_hull_meV_per_atom": 22, "magnetic_order": "none"}, "notes_on_the_results": {"notes": ["Part of Tl 6p lies far down, among the s bands, which pull its lower mark down to −15.5 eV, and can pull its centre too, which comes out at −5.23 eV, so neither is given as a value."]}, "run_times": {"this_property": ["Our DFT code, r²SCAN+rVV10 single point with density of states (10 atoms, 5×5×5 k-mesh, 10×10×10 k-mesh for the density of states): 13 s on 16 vCPUs (Intel Xeon)."]}}